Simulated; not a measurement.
{"formula": "CoNiAs4", "space_group": "P2/m", "property": "relaxed structure and formation energy", "method": {"name": "r²SCAN", "program": "dft", "known_error": "On compounds other than oxides and halides in our tests, it missed measured formation enthalpies by 0.06 eV per atom and volumes by 1.6% on average. Its competing phases and elements may have used any of our builds. Put on one zero, their energies agreed within 0.13 meV per atom in nine of ten, but about one magnetic run in fifty ended in another state."}, "notes": ["A learned potential took the relaxation's first steps, and DFT finished it. No distortion of lower symmetry was looked for, except any that an order of spins or orbitals brings, so the crystal may be unstable against one.", "The hull is built from a list of measured and predicted phases of these elements, in the same method. Most of those were relaxed by a learned potential and then loosely by DFT, which in a few left the potential's cell as it was.", "In our tests the cohesive energies of 22 transition metals missed by 0.4 eV per atom on average, and a compound carries its elements' errors in proportion.", "The states at the Fermi level are averaged over about 0.1 eV.", "A label such as As1 counts that element's sites, in the structure's order.", "Our list of phases has no other structure of this formula, so none was compared.", "The relaxed crystal is itself among the listed phases, one from the Materials Project.", "r²SCAN puts the magnetic metals Cr, Fe and Co too low in energy beside many of their compounds, so one that has been made can seem unstable, most of all where that element is among its competing phases. In our tests, the formation energies of CoSb, Co₂P, Zr₂Co, HfCo₂, FeGe, FeSi and Cr₃Si lay about 0.1 to 0.2 eV per atom above measured ones, but those of Pt's alloys with Cr or Fe (CrPt₃, FePt, FePt₃ and Fe₃Pt) lay about as far below."], "structure": {"cell": {"a": 4.881, "b": 3.36, "c": 5.794, "beta": 90.1}, "sites": [["Co", "1a", 0, 0, 0], ["Ni", "1h", 0.5, 0.5, 0.5], ["As", "2m", 0.1927, 0, 0.3645], ["As", "2n", 0.3006, 0.5, 0.8715]], "relaxed_in": "r²SCAN", "before_relaxation": {"source": "a calculated one from the Materials Project", "space_group": "P2/m", "cell": {"a": 4.954, "b": 3.346, "c": 5.858, "beta": 90.07}, "sites": [["Co", "1a", 0, 0, 0], ["Ni", "1h", 0.5, 0.5, 0.5], ["As", "2m", 0.1922, 0, 0.3625], ["As", "2n", 0.3015, 0.5, 0.8689]]}}, "values": {"formation_energy_eV_per_atom": -0.276, "energy_above_hull_meV_per_atom": 14, "cohesive_energy_eV_per_atom": 3.75, "band_gap_eV": 0.0, "states_at_fermi_level_per_eV_per_atom": 0.2, "unenhanced_sommerfeld_coefficient_mJ_per_K2_per_mol_of_atoms": 0.47, "density_g_per_cm3": 7.29, "volume_Å3_per_atom": 15.84, "magnetic_order": "none", "dimensions_of_bonding": 3, "is_polar": false, "nearest_neighbours_Å": {"Co–As": 2.31, "Ni–As": 2.36}, "neighbours": {"Co": "6 As (2 at 2.31 and 4 at 2.35 Å) [CoAs₆ octahedron]", "Ni": "6 As (2 at 2.36 and 4 at 2.38 Å) [NiAs₆ octahedron]", "As1": "1 Co at 2.31 Å, 2 Ni at 2.38 Å and 1 As at 2.45 Å", "As2": "2 Co at 2.35 Å, 1 Ni at 2.36 Å and 1 As at 2.45 Å"}, "shortest_distances_of_other_pairs_Å": {"Co–Co": 3.36, "Ni–Ni": 3.36}, "lowest_mixture_of_other_formulas": [{"formula": "CoAs3", "space_group": "Im-3", "share_of_atoms": 0.667, "formation_energy_eV_per_atom": -0.285, "structure_is_from": "the Materials Project"}, {"formula": "Ni11As8", "space_group": "P4_12_12", "share_of_atoms": 0.226, "formation_energy_eV_per_atom": -0.309, "structure_is_from": "the Materials Project"}, {"formula": "NiAs2", "space_group": "Pnnm", "share_of_atoms": 0.107, "formation_energy_eV_per_atom": -0.28, "structure_is_from": "the Materials Project"}], "energy_above_that_mixture_meV_per_atom": 14}, "notes_on_the_results": {"notes": ["Through its 6 As, Co shares edges with 2 Co, and corners with 8 Ni. Through its 6 As, Ni shares edges with 2 Ni, and corners with 8 Co.", "The formation energy is relative to ferromagnetic fcc Co (lower in r²SCAN than its usual form), ferromagnetic fcc Ni and black As (not its usual form).", "No lower state came from starting with parallel or opposed spins."]}, "run_times": {"relaxation_and_ground_state": ["r²SCAN single point, 9 runs (6 atoms): from 7 s (336 k-points, light settings) to 24 s (924 k-points) on 4 vCPUs (AMD EPYC), summing to 1.9 min.", "r²SCAN single point, 4 runs (12 atoms, spin-polarised, light settings): from 10 s to 12 s (both of those: 168 k-points) on 16 vCPUs (AMD EPYC), summing to 43 s.", "r²SCAN relaxation (6 atoms, 400 k-points, 7 steps): 12 s on 16 vCPUs (AMD EPYC).", "r²SCAN single point with band energies (6 atoms, 448 k-points, bands at 624 k-points): 13 s on 16 vCPUs (AMD EPYC).", "Together these used 26 vCPU-minutes."]}}